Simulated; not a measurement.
{"formula": "NaTl2Sc3F12", "space_group": "R-3m", "property": "relaxed structure and formation energy", "method": {"name": "r²SCAN", "program": "our DFT code", "known_error": "On oxides and halides in our tests, it missed measured formation enthalpies by 0.07 eV per atom and volumes by 1% on average. Its competing phases and elements may have used any of our builds. Put on one zero, their energies agreed within 0.13 meV per atom in nine of ten, but about one magnetic run in fifty ended in another state."}, "notes": ["A learned potential took the relaxation's first steps, and DFT finished it. No distortion of lower symmetry was looked for, except any that an order of spins or orbitals brings, so the crystal may be unstable against one.", "The values with spin–orbit coupling rest on a further run, with no atom moved. All the others leave it out. In our tests on six compounds, our DFT code and VASP differed by 0.01 eV per atom on average in the coupling's effect on the formation energy.", "The hull is built from a list of measured and predicted phases of these elements, in the same method. Most of those were relaxed by a learned potential and then loosely by DFT, which in a few left the potential's cell as it was.", "In our tests the cohesive energies of 22 transition metals missed by 0.4 eV per atom on average, and a compound carries its elements' errors in proportion.", "Without spin–orbit coupling, which lowers free atoms of Tl, Pb, Bi and Po, the cohesive energy is too high.", "A label such as F1 counts that element's sites, in the structure's order.", "The formation energy is relative to bcc Na, hcp Tl, hcp Sc (ferromagnetic in r²SCAN, unlike the real metal; the moments lower that metal by about 40 meV per Sc atom) and F₂ molecules.", "Our list of phases has no other structure of this formula, so none was compared.", "The gap of a halide in r²SCAN is typically 25 to 35% too narrow, by our tests.", "With spin–orbit coupling a gap in r²SCAN is usually too narrow, so it needn't be nearer the real one than the gap without."], "structure": {"cell": {"a": 7.785, "c": 17.9}, "sites": [["Na", "3a", 0, 0, 0], ["Tl", "6c", 0, 0, 0.3584], ["Sc", "9d", 0.5, 0, 0.5], ["F", "18h", 0.123, 0.877, 0.165], ["F", "18h", 0.1651, 0.8349, 0.7227]], "relaxed_in": "r²SCAN", "before_relaxation": {"source": "a calculated one from the Alexandria database", "space_group": "R-3m", "cell": {"a": 7.881, "c": 18.254}, "sites": [["Na", "3a", 0, 0, 0], ["Tl", "6c", 0, 0, 0.357], ["Sc", "9d", 0.5, 0, 0.5], ["F", "18h", 0.1227, 0.8773, 0.1651], ["F", "18h", 0.1654, 0.8346, 0.7238]]}}, "values": {"formation_energy_eV_per_atom": -3.586, "energy_above_hull_meV_per_atom": 47, "cohesive_energy_eV_per_atom": 5.13, "band_gap_eV": 5.8, "gap_is_direct": false, "least_direct_gap_eV": 5.82, "density_g_per_cm3": 4.21, "volume_Å3_per_atom": 17.4, "magnetic_order": "none", "formation_energy_with_spin_orbit_eV_per_atom": -3.564, "band_gap_with_spin_orbit_eV": 5.56, "least_direct_gap_with_spin_orbit_eV": 5.58, "dimensions_of_bonding": 3, "is_polar": false, "nearest_neighbours_Å": {"Sc–F": 1.98, "Na–F": 2.48, "Tl–F": 2.66}, "neighbours": {"Na": "6 F at 2.48 Å", "Tl": "3 F at 2.66 Å [TlF₃ trigonal pyramid]", "Sc": "6 F (2 at 1.98 and 4 at 2.02 Å) [ScF₆ octahedron]", "F1": "2 Sc at 2.02 Å (149° apart)", "F2": "1 Sc at 1.98 Å, 1 Na at 2.48 Å and 1 Tl at 2.66 Å"}, "shortest_distances_of_other_pairs_Å": {"Na–Sc": 3.73, "Sc–Sc": 3.89}, "lowest_mixture_of_other_formulas": [{"formula": "TlSc2F7", "space_group": "Cmmm", "share_of_atoms": 0.556, "formation_energy_eV_per_atom": -3.82, "structure_is_from": "Alexandria"}, {"formula": "NaTl2ScF6", "space_group": "Fm-3m", "share_of_atoms": 0.278, "formation_energy_eV_per_atom": -3.12, "structure_is_from": "the Materials Project"}, {"formula": "NaScF4", "space_group": "P3_1", "share_of_atoms": 0.167, "formation_energy_eV_per_atom": -3.865}], "energy_above_that_mixture_meV_per_atom": 47}, "notes_on_the_results": {"notes": ["Through its 6 F, Na shares corners with 6 Tl and 6 Sc. Through its 3 F, Tl shares corners with 3 Na and 3 Sc. Through its 6 F, Sc shares corners with 2 Na, 2 Tl and 4 Sc (Sc–F–Sc 149°).", "No moments survive from a start with parallel spins.", "The band gap is indirect, from Γ to the zone-boundary point k = (0, 0, 1.5). The least direct gap lies at the zone-boundary point k = (0, 0, 1.5). Here k is in the reciprocal axes of the conventional cell."]}, "run_times": {"relaxation_and_ground_state": ["The learned potential PET-MAD, first guess at the structure, which DFT may not use (18 atoms): 13 s on 4 vCPUs (Intel Xeon).", "Our DFT code, r²SCAN single point, 2 runs (18 atoms, 3×3×3 k-mesh): 8 s and 12 s (spin-polarised) on 4 vCPUs (Intel Xeon).", "Our DFT code, r²SCAN relaxation (18 atoms, 3×3×3 k-mesh, 10 steps): 46 s on 4 vCPUs (Intel Xeon).", "Our DFT code, r²SCAN relaxation (18 atoms, 5×5×5 k-mesh, 2 steps): 7 s on 16 vCPUs (Intel Xeon).", "Our DFT code, r²SCAN single point with band energies (18 atoms, 3×3×3 k-mesh, bands at 50 k-points): 8 s on 16 vCPUs (Intel Xeon).", "Our DFT code, r²SCAN single point with band energies (18 atoms, 3×3×3 k-mesh, bands at 13 k-points): 15 s on 4 vCPUs (Intel Xeon).", "Our DFT code, r²SCAN+SOC single point with band energies, 2 runs (18 atoms, 3×3×3 k-mesh): 7 s (bands at 9 k-points) and 9 s (with a search for the band edges over many further k-points) on 16 vCPUs.", "Together these used 15 vCPU-minutes."]}}